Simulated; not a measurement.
{"formula": "LuNiH4", "space_group": "Cmcm", "property": "band gap", "method": {"name": "HSE06, without phonons or spin–orbit coupling", "program": "dft", "known_error": "In our tests HSE06 closed several narrow gaps, of up to 0.3 eV, and an optical one of 0.75 eV. A zero can also be false where the real crystal has a lower symmetry."}, "values": {"band_gap_eV": 0.0}, "structure": {"cell": {"a": 3.527, "b": 11.294, "c": 4.615}, "sites": [["Lu", "4c", 0, 0.3658, 0.25], ["Ni", "4c", 0, 0.0961, 0.25], ["H", "4a", 0, 0, 0], ["H", "4c", 0, 0.5855, 0.25], ["H", "8f", 0, 0.1935, 0.506]], "relaxed_in": "r²SCAN", "starting_structure": "a calculated one from the Alexandria database"}, "ground_state": {"method": "r²SCAN", "program": "dft", "energy_above_hull_meV_per_atom": 0, "band_gap_eV": 0.0, "magnetic_order": "none"}, "notes_on_the_results": {"notes": ["The remaining notes are on the crystal's structure and ground state.", "The crystal's relaxation began in space group P2_1/m with 12 atoms in the primitive cell, and ended within 0.03 Å of the higher symmetry of space group Cmcm."]}, "run_times": {"this_property": ["HSE06 single point with band energies (12 atoms, 162 k-points, bands at 9 k-points): 37 s on 16 vCPUs (Intel Xeon).", "HSE06 single point (12 atoms, 162 k-points): 34 s on 16 vCPUs (Intel Xeon).", "Together these used 19 vCPU-minutes."]}}